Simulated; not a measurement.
{"fragment": "Ti(CH3CH(CH3)O)", "formula": "TiC3H7O", "face": "γ-TiAl(110)", "about": "Part of a network of reactions for the thermal atomic layer deposition of TiAl on itself. The slab was cut from the crystal at rev-vdW-DF2's lattice (a = 2.808, c = 4.064 Å), and is 8.4 Å thick, with its lowest 57% of atoms held and Al outermost. Its indices are those of the usual four-atom cell, whose a is √2 times that one. In rev-vdW-DF2 it had the lowest surface energy, by only 1 to 3%, of 8 endings of 5 low-index faces that aren't polar, each in its smallest cell, at chemical potentials midway between those of the film's equilibria with its two neighbouring solids. In rev-vdW-DF2's tests of this slab with Cl, CO and an adatom, a finer k-mesh than the energies' moved an energy of adsorption by up to 0.02 eV (1.3%), a wider cell (where the site was the same) by 0.02 eV (1.4%), and more held layers by 0.09 eV (6.0%), where the percentages are of those energies' mean size. The film is taken to be this form of the crystal, though it may grow in another, or be amorphous. The clean slab has no moment in rev-vdW-DF2, but r²SCAN+rVV10 has a magnetic state that is 5 meV an atom lower, which isn't used.", "method": "Plane-wave PAW DFT. rev-vdW-DF2 made the structures and vibrations, from starts that learned potentials proposed, and r²SCAN+rVV10, optB88-vdW and RPBE are single points on those structures. optB88-vdW is close kin to rev-vdW-DF2, so their agreement shows little, and RPBE has no dispersion, so it binds large fragments too weakly. A star marks what is adsorbed. Each fragment is alone in its cell on a clean face, where a film that grows is crowded and rough. Energies are electronic, with no zero-point energy unless they say so. The slab is Al48Ti36, with its lowest 48 atoms held, in a cell of 1.37 nm² by 27.5 Å, with a dipole correction. Its k-mesh is 2×2 shifted for structures and 3×3 for energies, which are extrapolated from a Gaussian smearing of 0.2 eV. Each energy had a search for lower electronic states. rev-vdW-DF2's also tested for a magnet, and the other methods have spin only where it found one. Free molecules and solids were relaxed in rev-vdW-DF2 too, in cells and meshes of their own, and each method has one cutoff for them and the slab. Atoms count as bonded within 1.22 times the sum of their covalent radii plus 0.1 Å, and hollows of different stacking aren't told apart. Wavenumbers are with the slab held still, so by the reduced mass the stretch of a bond to one of its atoms is too low, by up to about half where that atom is much the lighter.", "search": "The learned potential PET-MAD relaxed 112 starts, which were made by docking it at random sites. It then tried 96 changes to the lowest. Another learned potential relaxed 144 more starts. DFT relaxed 5 of the proposed structures.", "known_errors": ["Against 9 binding energies of H, O and small molecules on Ru, Rh and Ir, derived from measurements, the mean absolute error was 0.33 eV (29% of the mean size) in rev-vdW-DF2, 0.49 (43%) in r²SCAN+rVV10, 0.33 (29%) in optB88-vdW and 0.29 (25%) in RPBE. In rev-vdW-DF2, all of them were too strong. RPBE's error is mostly that of NH₃ and two alkanes, which it binds too weakly or not at all. In rev-vdW-DF2, 7 differences between them of over 0.2 eV (0.61 on average) were 25% off, and 100% had the right sign. So rev-vdW-DF2 missed our pass mark (0.2 eV and 25%, with differences under 50% off and 85% right in sign). Trends between faces are barely tested. No measured case had a halogen, a precursor or a large ligand, or was on Mo or a compound.", "In all 26 whole reactions that were checked against tabulated enthalpies (of metal halides, carbonyls and RuO₄), all four methods put the way from the gaseous precursor to the film too far uphill, by a mean 1.6 to 1.9 eV a molecule (47% to 57% of the mean size). Their spread doesn't show this error, and how it's shared among the steps is unknown.", "A random 75 early fragments were searched again, about three times as hard and from another seed. In rev-vdW-DF2 that found a state over 0.1 eV lower (3% of a mean formation energy) in 6 of them, by at most 0.8 eV. The larger ones among them had had about 50 to 65 starts on PET-MAD, where later ones have 112."], "formation_energy_eV": {"reaction": "Ti(solid) + 3 CH4(g) + H2O(g) → Ti(CH3CH(CH3)O)* + 3.5 H2(g)", "rev-vdW-DF2": 0.56, "r²SCAN+rVV10": 0.7, "optB88-vdW": 0.41, "RPBE": 1.56, "range": "1.15 eV, 142% of their mean size (0.29 eV without RPBE)", "signs": "agree"}, "in_rev-vdW-DF2": {"bonded": "Ti to 4 Al and 1 Ti; O to 1 Al", "bonds_to_the_slab_Å": {"Ti1–Ti(s)": [2.48], "Ti1–Al(s)": [2.73, 2.76, 2.79, 2.81], "O12–Al(s)": [1.91]}, "own_bonds_Å": {"C2–C6": 1.52, "C6–C8": 1.52, "Ti1–O12": 1.99, "C6–O12": 1.45}, "bader_charge_e": -0.05, "bader_charges_e": {"Ti1": 0.77, "C2": 0.02, "C6": 0.48, "C8": 0.01, "O12": -1.33}, "work_function_eV": {"clean": 4.29, "with_it": 3.67}, "d_band_centre_of_the_bonded_atoms_when_clean_eV": 1.13, "moment_of_the_cell_μB": 0.55, "largest_move_of_a_slab_atom_Å": 0.21, "poses_and_their_eV_above_it_on_the_structures_mesh": [["Ti to 4 Al and 1 Ti; O to 1 Al", 0.0], ["Ti to 4 Al and 1 Ti; O to 1 Al", 0.06], ["Ti to 4 Al and 1 Ti", 0.09]], "structure_Å": "Ti1 0.00 0.00 1.10; C2 -2.80 2.01 3.68; H3 -2.98 1.00 4.08; H4 -2.84 2.73 4.51; H5 -3.59 2.25 2.97; C6 -1.44 2.07 3.01; H7 -1.28 3.08 2.58; C8 -0.28 1.74 3.94; H9 0.68 1.80 3.40; H10 -0.24 2.44 4.78; H11 -0.39 0.72 4.35; O12 -1.43 1.14 1.90; Ti(s) -0.09 -0.02 -1.38; Al(s) 2.19 -1.40 0.03; Al(s) -2.09 -1.47 -0.02; Al(s) 2.16 1.34 0.02; Al(s) -2.13 1.41 0.15"}, "notes_on_the_results": {"doubts": ["It has a moment, but r²SCAN+rVV10 would make the whole slab a magnet. So that method ran without spin, and its energy includes rev-vdW-DF2's change with spin, of -0.02 eV."]}, "run_times": ["a search for a fragment's poses with the learned potential PET-MAD (96 atoms): 716 s on 16 vCPUs (AMD EPYC).", "relaxations with a learned potential, and not DFT (96 atoms): 33 s on one shared H100.", "rev-vdW-DF2 relaxation of a slab, 6 runs (84 to 96 atoms): 24 to 768 s each on 16 vCPUs (AMD EPYC, Intel Xeon).", "rev-vdW-DF2 single point on a slab, with a search for lower electronic states, 4 runs (84 to 96 atoms): 22 to 384 s each on 16 vCPUs (AMD EPYC).", "r²SCAN+rVV10 single point on a slab, with a search for lower electronic states, 2 runs (84 to 96 atoms): 122 to 147 s each on 16 vCPUs (AMD EPYC).", "optB88-vdW single point on a slab, with a search for lower electronic states, 2 runs (84 to 96 atoms): 37 to 598 s each on 16 vCPUs (AMD EPYC, Intel Xeon).", "RPBE single point on a slab, with a search for lower electronic states, 2 runs (84 to 96 atoms): 27 to 634 s each on 16 vCPUs (AMD EPYC, Intel Xeon).", "rev-vdW-DF2 force constants of an adsorbate by finite differences in the DFT code, 2 runs (96 atoms): 913 to 1,442 s each on 16 vCPUs (AMD EPYC, Intel Xeon)."]}